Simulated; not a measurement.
{"formula": "Cu3Se2", "space_group": "R32", "property": "magnetic ground state among collinear orders", "method": {"name": "r²SCAN", "program": "dft", "known_error": "On metals with no moment on V to Ni or in an f shell in our tests, it told rightly whether a magnet has a net moment or is an antiferromagnet in 4 of 7, gave moments to 7 of 18 that have no magnetic order, and made weak magnets' moments several times too large. Its competing phases and elements may have used any of our builds. Put on one zero, their energies agreed within 0.13 meV per atom in nine of ten, but about one magnetic run in fifty ended in another state."}, "notes": ["The moments are spins alone, and a site's is that within a sphere whose radius is about 0.4 of its atom's shortest bond."], "caution": "Some of these results are doubtful; see the notes after them.", "values": {"magnetic_order": "ferromagnetic", "kind_of_order_is_decided_in_this_method": false, "net_moment_μB_per_formula_unit": 0.57, "magnetisation_T": 0.079, "site_moments_μB": {"Cu": 0.1, "Se": 0.09}, "spin_polarisation_at_fermi_level_percent": -12, "list_of_orders": [{"order": "parallel spins", "energy_meV_per_magnetic_atom": -2.5}, {"order": "no moments", "energy_meV_per_magnetic_atom": 0}]}, "structure": {"cell": {"a": 6.241, "c": 7.488}, "sites": [["Cu", "9d", 0.2458, 0, 0], ["Se", "6c", 0, 0, 0.2656]], "relaxed_in": "r²SCAN", "starting_structure": "a calculated one from the Alexandria database"}, "ground_state": {"method": "r²SCAN", "program": "dft", "energy_above_hull_meV_per_atom": 39}, "notes_on_the_results": {"notes": ["By their coarse meshes of k-points, the list's energies can be several meV off.", "The polarisation is averaged over about 0.1 eV, and is negative since it favours the minority spin.", "The crystal lies 39 meV per atom above another structure of this formula, a measured one (COD 9009856) in space group P-42_1m.", "The magnetic order is undecided, since the lowest states are too close to rank with confidence. One of them has no moments, and the values are for another. DFT often gives a metal weak moments that the real one lacks, so this one's may not be real.", "This is the lowest state found from eight collinear starts. The list's distances and energies, per Cu, are from rougher runs with fewer k-points, on the structure relaxed from parallel spins. With the two compared states relaxed and with the full k-points, the best other state lies 0.7 meV per Cu higher."]}}